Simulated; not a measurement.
{"formula": "YN", "space_group": "Fm-3m", "property": "each d shell's own U and V, and the gap and moments with them", "method": {"name": "linear response for U and V, starting from the crystal as relaxed in r²SCAN", "program": "dft", "settings": {"element": "Y"}, "run_in": "PBEsol+U+V", "as_run": ["The DFT code calculated U and V by linear response in PBEsol, without spin and with no atom moved, and repeated that until they were self-consistent."], "by_quantity": ["band gap: PBEsol with its own U and V"], "in_general": "U, the repulsion within a d shell, and V, that with the ligands' p shells, come from their occupations' response to shifted levels, self-consistently in PBEsol, on the ground state's structure and magnetic order. A U belongs to its functional and orbitals, here the 2+ ions'. Gaps missed measured ones by 0.7 eV on average. A 3d oxide's valence top can be falsely O p, as in LiCoO₂. The DFT code calculates the states, their responses and each U and V. Our own scripts take means, gaps and orbitals' shares from its outputs, and the middle of any V that it gives only as a range.", "caveats": ["U and V are calculated, but the orbitals on which they act were chosen here partly for giving gaps nearer to some measured ones, perhaps including this crystal's."]}, "notes": ["The DFT code calculated U and V by linear response in PBEsol, without spin and with no atom moved, and repeated that until they were self-consistent."], "values": {"mean_U_by_linear_response_in_eV": 2.86, "mean_V_to_the_ligands_by_linear_response_in_eV": 0.63, "band_gap_by_PBEsol+U+V_in_eV": 0.85, "largest_moment_of_an_atom_by_PBEsol+U+V_in_μB": 0, "d_share_of_the_valence-band_top_by_PBEsol+U+V_in_%": 0}, "structure": {"cell": {"a": 4.896}, "sites": [["Y", "4a", 0, 0, 0], ["N", "4b", 0.5, 0.5, 0.5]], "relaxed_in": "r²SCAN", "starting_structure": "a measured one from the Crystallography Open Database"}, "notes_on_the_results": {"notes": ["U: Y 2.86 eV. V: Y–N 0.63 eV at 2.45 Å.", "Raising the d levels of one Y atom drives electrons out of its shell at 0.253 per eV with the potential held, and at 0.153 once the other electrons have responded. U is roughly the difference of those two rates' reciprocals.", "Occupations of the natural d orbitals, out of 1: Y, 1.44 electrons, 0.21 × 2, 0.10 × 3 of each spin.", "Band gap: U and V give 0.85 eV, the same U alone gives 0.76 eV, and plain PBEsol gives 0.07 eV.", "Within 0.3 eV of the k-mesh's band edges, the valence band is 97% N p, and the conduction band 98% Y d. Here d is counted on the 2+ ions' orbitals."]}, "run_times": {"this_calculation": ["PBEsol+U+V self-consistent Hubbard parameters by DFPT with ground states and bands (2 atoms, 4×4×4 k-mesh, 16-point q-mesh): 9 s on 4 vCPUs (AMD EPYC)."]}}